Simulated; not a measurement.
{"formula": "V2S3", "space_group": "P-1", "property": "dielectric response", "method": {"name": "PBEsol+U (U = 2.4 eV on V) perturbation theory, at 0 K", "program": "dft", "known_error": "In our tests of PBEsol on magnetic insulators, nearly all with a U, the electronic permittivity was typically 17% above the measured one (17 crystals, whose mean errors ran from 5 to 40%), and the static one typically 15% off, mostly too high, and at worst by about 43% (19, many measured at room temperature)."}, "notes": ["HSE06, or a U, can also open a gap in a crystal that is really a metal, and an insulator's response then doesn't apply to it.", "The remaining notes are on the crystal's structure and ground state.", "r²SCAN can give a metal moments that are too large, or that the real one lacks, and can choose the wrong order.", "r²SCAN's large moments on V made several metals' volumes over 5% too large in our tests."], "caution": "Some of these results are doubtful; see the notes after them.", "values": {"static_permittivity": null, "electronic_permittivity": null, "ionic_permittivity": null, "refractive_index": null, "principal_refractive_indices": null, "birefringence": null, "reflectance_below_the_gap": null, "electronic_polarisability_Å3_per_formula_unit": null, "static_permittivity_tensor": null, "electronic_permittivity_tensor": null, "born_charges_e": null, "infrared_active_frequencies_cm-1": null, "permittivity_that_each_adds": null, "other_optical_frequencies_cm-1": null, "highest_polar_longitudinal_frequency_cm-1": null}, "structure": {"cell": {"a": 5.798, "b": 5.912, "c": 6.598, "alpha": 64.79, "beta": 64.59, "gamma": 61.47}, "sites": [["V", "1a", 0, 0, 0], ["V", "1h", 0.5, 0.5, 0.5], ["V", "2i", 0.1763, 0.1893, 0.4833], ["S", "2i", 0.0875, 0.4107, 0.7523], ["S", "2i", 0.2372, 0.9107, 0.2653], ["S", "2i", 0.4064, 0.7589, 0.7469]], "relaxed_in": "r²SCAN", "starting_structure": "a calculated one from the Alexandria database"}, "ground_state": {"method": "r²SCAN", "program": "dft", "energy_above_hull_meV_per_atom": 19, "magnetic_order": "antiferromagnetic"}, "notes_on_the_results": {"notes": ["No permittivity is given. In r²SCAN the gap is under 0.3 eV, so the crystal was relaxed again in PBEsol+U, with a U of 2.4 eV on V. These results are for that crystal, and the structure that is given is the one from which it began. The new cell is 0.5% larger. In PBEsol+U the crystal has no gap, so it screens a steady field completely.", "The crystal has no gap in r²SCAN, and a separate run found one of 0.71 eV in HSE06.", "The remaining notes are on the crystal's structure and ground state.", "The crystal's relaxation began in space group P1 with 10 atoms in the primitive cell, and ended within 0.03 Å of the higher symmetry of space group P-1.", "The ground state's bands, in r²SCAN, touch or overlap only slightly, and that functional can close a real gap."]}, "run_times": {"this_property": ["r²SCAN+U single point, 7 runs (20 atoms, spin-polarised): from 17 s (32 k-points) to 43 s (128 k-points) on 16 vCPUs (Intel Xeon), summing to 2.9 min.", "r²SCAN+U single point, 6 runs (20 atoms, 18 k-points, spin-polarised, light settings): 22 to 51 s each on 4 vCPUs (Intel Xeon), summing to 3.0 min.", "r²SCAN+U search for the lowest filling of the orbitals, 2 runs (20 atoms, 8 k-points, spin-polarised, light settings): 74 s to 1.9 min each on 4 vCPUs (Intel Xeon).", "r²SCAN+U relaxation (20 atoms, 140 k-points, spin-polarised, 13 steps): 3.7 min on 16 vCPUs (Intel Xeon).", "PBEsol+U single point, 12 runs (20 atoms, spin-polarised): from 13 s (18 k-points, light settings) to 54 s (32 k-points) on 4 vCPUs, summing to 5.6 min.", "PBEsol+U single point (20 atoms, 280 k-points, spin-polarised): 57 s on 16 vCPUs (Intel Xeon).", "PBEsol+U search for the lowest filling of the orbitals, 2 runs (20 atoms, 8 k-points, spin-polarised, light settings): 23 s to 1.7 min each on 4 vCPUs (Intel Xeon).", "PBEsol+U relaxation (20 atoms, 140 k-points, spin-polarised, 10 steps): 3.1 min on 16 vCPUs (Intel Xeon).", "PBEsol+U single point with band energies, 3 runs (20 atoms, 280 k-points, spin-polarised): from 22 s (bands at 45 k-points) to 95 s (bands at 354 k-points) on 16 vCPUs, summing to 2.7 min.", "Together these used 4.5 vCPU-hours."]}}